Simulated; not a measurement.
{"film": "hydrogenated amorphous carbon (a-C:H) with 36% H", "gas": "CH₄", "method": "Plane-wave PAW DFT in VASP 6.6.1, at Γ, in fixed periodic cells with one neutral molecule or atom of the gas. The learned potential PET-MAD-S 1.6, with D3, proposed the sites and paths, and chose the optimiser's steps. Any structure here was then relaxed on r²SCAN+rVV10's own forces, with a cutoff of 400 eV and VASP's standard PAW datasets for most non-metals. Those settings also gave the vibrations, and leave multiple bonds such as N₂'s about 1% too long. Energies are single points at those structures, with more accurate datasets and a cutoff of 600 eV, in r²SCAN+rVV10, rev-vdW-DF2, PBE0-D3(BJ) and r²SCAN. The last lacks long-range dispersion, and any of them may prefer another site or path than the first's. Spin is assumed to be absent. Energies have no zero-point or thermal term, unless they say so.", "cells": "The film is modelled by 5 periodic cells, with no surface, which were chosen from 12 for a low energy and a wide gap. Each was built from chosen groups, with no dangling bond, by Wooten, Winer and Weaire's bond switching on our own rough springs, at a chosen 1.75 g/cm³, so its chemistry is assumed, and a deposited film has more defects. The learned potential PET-MAD-S 1.6 then relaxed each, with or without a brief anneal, and kept whichever of 20 or more local disturbances lowered it, and r²SCAN+rVV10 relaxed it to zero stress. This case tried 5 of them, with their atoms relaxed again in VASP.", "check_against_measurements": "This case has no verdict of its own. r²SCAN+rVV10's medians, with zero-point energy, were compared with measurements by marks that were set beforehand. Plain, melt-quenched amorphous SiO₂ passes, against silica glass. For He, Ne, H₂, O₂, Ar and N₂ the barriers to diffusion are off by 0.11 eV (14%) on average, and the permeabilities, at 200 to 1,000 °C, by a factor of 5. With Kr too, the permeabilities' activation energies are off by 0.16 eV (19%). Ar's barriers are too high, and O₂'s and N₂'s too low. SiO₂ of ordinary density that was built by bond switching is too open: its permeabilities are about 30 times too high, and their activation energies just miss their mark of 25%. A looser set of four barriers to diffusion, whose real films may differ from these cells, is off by 44%, and misses its mark of 35%. He's in amorphous ZrSiO₄ is within 1%, and water's is too low by under 10% in SiO₂ and by about a quarter in porous SiCOH, but H₂'s in hydrogenated carbon is six times too high. Against membranes that probably have pores or defects, with no mark, the activation energies of He and H₂ in SiC:H are six to eight times too high, and in the most methylated SiCOH, He's is about 20% too high and CO₂'s a third of the measured one. So a deposited film may pass a gas far more easily than these cells do.", "known_errors": "These are of the barrier to permeation in r²SCAN+rVV10, with percentages of the values' mean size. A case's cells scatter by 0.42 eV (37%) on average, as a standard deviation, so a median of five is itself rough. In cells of 22 films, nearly all of light elements, eight k-points or single points in a second code (our DFT code) each moved it by under 0.01 eV (under 1%) on average. Relaxing at the final settings moved it by 0.02 eV (1%), mostly through one cell that fell by a fifth. In the learned potential, eight copies of the cell with one molecule lowered it by 0.04 eV (3%) on average, and by up to 0.12 eV, in the 20 that converged. A harder search from another seed gave the same value, to 0.03 eV, in 24 of 28 cells, a lower one in two, a higher one in one, and no path in one. ", "film_alone": {"atoms_in_a_cell": {"C": 96, "H": 54}, "density_g_per_cm3": 1.79, "median_gap_at_Γ_eV": {"r²SCAN+rVV10": 2.04, "rev-vdW-DF2": 1.89, "PBE0-D3(BJ)": 3.52, "r²SCAN": 2.05}}, "definitions": "A cell's path is the lowest that was found on which the gas can go on without end, in any one direction, through the periodic film. A window is a narrow place between two voids, and a top is a maximum of the energy along a path. The barrier to permeation is the highest top's energy minus the free gas's, and is negative where the whole path lies below that. The barrier to diffusion is that top's energy minus the cell's lowest site's, for a gas that has come to equilibrium among the sites. The gas has to stay whole, with no new covalent bond, though it may bind to a metal's ion, and H₂O, NH₃, HF and H₂ to any cation. Nothing here includes pinholes, cracks, grain boundaries, pores wider than a cell or transport after a reaction, any of which can carry far more in a real film. The potential searched the windows, dropping any hop in which the gas reacts, and it alone shows that a path joins up. DFT converged those of its tops that could be the highest, and their rivals, and then relaxed to both sides of the highest. A ring is a loop of the film's bonds at that top. The gas is followed in straight lines from the top to the minima on both sides, and may cross the smallest ring well before or after the top, which counts only if that ring is still whole. A larger ring is also named if one was found around the gas at the top. A top's lowest vibration is taken for the one along the path, and is left out. The gas's vibrations are harmonic, with the film held. One whose force constant is negative or under 0.05 eV/Å² is listed as soft, and is raised to that wherever it's used. The film's strain energy is that of its atoms as they stand, with the gas taken away, minus the relaxed film's. Two of the film's atoms count as bonded up to 0.33 Å beyond their covalent radii's sum, but not a metal to a metal, Si or Ge, nor two cations that only share an edge. A bond is listed as broken or made only if their distance also changes by more than 0.5 Å.", "cells_with_a_value": 5, "doubts": ["Some of these results are doubtful; see the notes after them."], "median_barrier_to_permeation_eV": {"r²SCAN+rVV10": 2.41, "rev-vdW-DF2": 2.46, "PBE0-D3(BJ)": 2.33, "r²SCAN": 2.74}, "methods_with_dispersion_agree_on_that": {"on_the_sign": true, "spread_eV": 0.13, "as_a_percent_of_r²SCAN+rVV10's": 5}, "median_barrier_to_diffusion_eV": {"r²SCAN+rVV10": 2.56, "rev-vdW-DF2": 2.63, "PBE0-D3(BJ)": 2.41, "r²SCAN": 2.57}, "r²SCAN+rVV10's_medians_with_the_gas's_zero-point_energy_eV": {"permeation": 2.57, "diffusion": 2.69}, "rough_permeability": {"about": "By transition-state theory at each cell's highest top alone: (kT/h) × (q_top/q_gas) × exp(−E/kT) × L²/(3V) ÷ RT. E is the barrier to permeation with no zero-point energy, L the path's repeat and V the cell's volume. q_top is the partition function of the gas's vibrations there, less the lowest, and q_gas the free ideal gas's in a unit volume, both from the bottoms of their wells. Every method takes r²SCAN+rVV10's vibrations. For a dilute gas, the flux through a film is this times the difference in pressure, divided by the thickness. It leaves out other paths and tops, tunnelling, the film's own motion and any change in the film on heating. It's therefore uncertain by a power of ten at best, and by many where the barrier is high, the film is cold or the cells differ.", "median_log10_of_mol_per_m_s_Pa": {"25 °C": {"r²SCAN+rVV10": -58.3, "rev-vdW-DF2": -59.1, "PBE0-D3(BJ)": -56.8, "r²SCAN": -63.8}, "200 °C": {"r²SCAN+rVV10": -42.4, "rev-vdW-DF2": -42.9, "PBE0-D3(BJ)": -41.5, "r²SCAN": -45.9}, "400 °C": {"r²SCAN+rVV10": -34.3, "rev-vdW-DF2": -34.7, "PBE0-D3(BJ)": -33.6, "r²SCAN": -36.7}}, "r²SCAN+rVV10's_in_each_cell": {"25 °C": [-66.3, -48.6, -81.2, -58.3, -53.4], "200 °C": [-47.5, -36.3, -57.1, -42.4, -39.4], "400 °C": [-37.8, -30.0, -44.9, -34.3, -32.2]}}, "by_cell": {"cell 1": {"search": "The potential tried 72 windows and relaxed 30 hops among 17 sites, in 27,902 force calls. The path repeats after 10.3 Å. DFT was run at 1 of its 4 tops, and at 2 of rival paths.", "highest_top": {"energy_above_the_free_gas_eV": {"r²SCAN+rVV10": 2.87, "rev-vdW-DF2": 2.91, "PBE0-D3(BJ)": 2.77, "r²SCAN": 3.21}, "r²SCAN+rVV10": {"it_is": "a converged saddle", "zero-point_energy_above_the_free_gas's_eV": 0.17, "gas's_wavenumbers_per_cm": [160, 230, 470, 470, 710, 1320, 1340, 1350, 1580, 1590, 3070, 3220, 3330, 3390], "gas's_bonds_Å": [1.063, 1.068, 1.078, 1.091], "nearest_contacts_Å": "H···H 1.51, H···H 1.69, H···H 1.89, H···C 1.99, H···H 2.00, H···C 2.10", "gas's_Bader_charge": -0.02, "from_its_centre_to_the_untouched_film's_nearest_atom_Å": 1.57, "film's_largest_move_Å": "H 0.87", "film's_strain_energy_eV": 1.25, "film's_bonds_changed": "none", "gas's_atoms_from_its_centre_Å": "C 0.00 0.00 0.00; H -0.11 -0.99 -0.40; H 0.83 0.51 -0.49; H 0.17 -0.07 1.05; H -0.91 0.53 -0.17", "film's_atoms_within_4_Å_of_that_centre": "H -1.07 1.87 0.52; H 0.86 -1.83 1.08; H -0.05 1.44 1.80; H -1.91 -0.35 1.55; C 1.82 -1.36 1.03; H -2.34 -0.33 -1.27; C -1.83 0.37 -1.93; C -0.67 -0.10 -2.66; H 0.50 2.64 -0.57; C 2.54 -1.58 -0.07; C 0.16 1.19 2.83; C -0.04 -1.31 -2.81; C -2.02 2.34 0.70; C 2.24 -0.63 2.27; C -2.09 1.70 -1.83; C 0.67 -2.95 -1.23; C -2.23 0.30 2.37; C -0.29 -2.55 -2.09; H -0.80 -2.02 2.58; C 1.62 0.69 2.94; C 0.11 0.90 -3.34; C 2.10 -2.47 -1.24; C -1.09 0.50 3.46; C -2.70 1.66 1.86; H 2.22 1.52 2.55; H 3.53 -1.15 -0.13; C -2.83 2.34 -0.64; C 0.49 3.74 -0.61; H -3.14 -2.20 -0.41; H 0.72 -3.48 1.61; H 0.48 -3.82 -0.62; C 2.69 0.57 -2.78; H 3.29 -0.34 2.11; H 0.23 2.17 3.29; C 1.27 -1.20 -3.55; C 1.48 0.36 -3.69"}}, "barrier_to_diffusion_eV": {"r²SCAN+rVV10": 2.88, "rev-vdW-DF2": 2.8, "PBE0-D3(BJ)": 2.76, "r²SCAN": 2.89}, "the_step_across_that_top_in_r²SCAN+rVV10": {"gas's_move_Å": 5.2, "film's_largest_move_Å": 1.1, "smallest_ring_found_that_the_gas_passes_through": "C₁₇", "top_above_the_minima_on_its_two_sides,_at_the_relaxations'_settings_eV": [2.17, 1.76]}}, "cell 2": {"search": "The potential tried 73 windows and relaxed 32 hops among 20 sites, in 30,803 force calls. The path repeats after 18.3 Å. DFT was run at 1 of its 10 tops, and at 2 of rival paths.", "highest_top": {"energy_above_the_free_gas_eV": {"r²SCAN+rVV10": 1.84, "rev-vdW-DF2": 2.0, "PBE0-D3(BJ)": 1.7, "r²SCAN": 2.14}, "r²SCAN+rVV10": {"it_is": "a converged saddle", "zero-point_energy_above_the_free_gas's_eV": 0.17, "gas's_wavenumbers_per_cm": [240, 360, 430, 560, 710, 1350, 1360, 1380, 1570, 1590, 3080, 3200, 3250, 3270], "gas's_bonds_Å": [1.076, 1.076, 1.081, 1.086], "nearest_contacts_Å": "H···H 1.66, H···H 1.72, H···H 1.77, H···H 1.78, H···H 1.81, H···H 1.90", "gas's_Bader_charge": 0.0, "from_its_centre_to_the_untouched_film's_nearest_atom_Å": 1.8, "film's_largest_move_Å": "H 0.43", "film's_strain_energy_eV": 0.53, "film's_bonds_changed": "none", "gas's_atoms_from_its_centre_Å": "C 0.00 0.00 0.00; H -0.90 0.32 -0.51; H 0.78 -0.20 -0.71; H -0.24 -0.88 0.58; H 0.37 0.77 0.65", "film's_atoms_within_4_Å_of_that_centre": "H -0.92 0.86 1.69; H 0.09 -1.60 -1.45; H 1.59 -1.43 0.50; H 0.29 0.59 -2.22; H 1.04 2.05 -0.40; H -1.29 2.05 -0.18; H 0.14 -0.16 2.66; C -0.57 0.67 2.69; C 0.66 -2.49 -1.20; C 1.56 -2.41 0.01; C 0.56 2.53 -1.25; H -0.31 -2.09 2.08; C 0.75 1.53 -2.52; C -0.90 2.83 -0.84; H -1.60 0.95 -2.63; H -2.00 -2.32 -1.26; H 1.66 -0.98 -2.71; H -1.84 -2.80 0.45; H 0.95 2.17 2.44; C -1.72 -3.14 -0.59; H 1.26 -2.69 -2.09; C 0.13 1.95 3.14; C 0.39 -2.91 2.29; C -0.31 -3.60 -0.96; C 1.06 -3.50 1.03; H -0.88 3.74 -0.24; C 2.08 1.03 -3.16; H -1.31 3.09 2.04; C -1.83 0.32 3.47; C -1.58 1.96 -3.06"}}, "barrier_to_diffusion_eV": {"r²SCAN+rVV10": 2.15, "rev-vdW-DF2": 2.27, "PBE0-D3(BJ)": 1.99, "r²SCAN": 2.13}, "the_step_across_that_top_in_r²SCAN+rVV10": {"gas's_move_Å": 4.5, "film's_largest_move_Å": 0.6, "smallest_ring_found_that_the_gas_passes_through": "our search found none, but can miss a large one", "top_above_the_minima_on_its_two_sides,_at_the_relaxations'_settings_eV": [1.38, 1.33]}}, "cell 3": {"search": "The potential tried 71 windows and relaxed 13 hops among 16 sites, in 18,659 force calls. The path repeats after 10.3 Å. DFT was run at 1 of its 3 tops, and at 0 of rival paths.", "highest_top": {"energy_above_the_free_gas_eV": {"r²SCAN+rVV10": 3.68, "rev-vdW-DF2": 3.76, "PBE0-D3(BJ)": 3.49, "r²SCAN": 3.99}, "r²SCAN+rVV10": {"it_is": "a converged saddle", "zero-point_energy_above_the_free_gas's_eV": 0.22, "gas's_wavenumbers_per_cm": [360, 490, 560, 640, 730, 1330, 1360, 1400, 1570, 1610, 3100, 3260, 3310, 3410], "gas's_bonds_Å": [1.064, 1.065, 1.073, 1.083], "nearest_contacts_Å": "H···H 1.38, H···H 1.47, H···H 1.76, H···H 1.79, H···H 1.89, H···H 1.91", "gas's_Bader_charge": -0.02, "from_its_centre_to_the_untouched_film's_nearest_atom_Å": 1.52, "film's_largest_move_Å": "H 0.85", "film's_strain_energy_eV": 0.97, "film's_bonds_changed": "none", "gas's_atoms_from_its_centre_Å": "C 0.00 0.00 0.00; H -0.13 -0.45 0.95; H 0.28 -0.68 -0.78; H 0.79 0.74 0.11; H -0.96 0.40 -0.26", "film's_atoms_within_4_Å_of_that_centre": "H -0.43 -1.83 0.51; H -0.71 1.31 1.42; H 1.83 -1.37 -0.24; H 0.31 -0.74 2.23; C 0.15 1.94 -1.48; C -0.85 2.24 0.91; C -0.66 2.47 -0.40; H -1.88 0.45 -1.92; C 0.23 -2.66 0.58; C 0.05 1.09 -2.51; H 0.01 -1.91 -2.01; C 1.41 -2.36 -0.37; C -1.18 0.27 -2.73; H -1.01 -0.82 -2.76; H -0.89 0.66 2.99; C 0.87 -1.51 2.73; C 0.74 -2.66 -1.72; H -1.62 -2.28 2.04; H 2.15 2.54 -1.07; C 0.44 -2.86 2.06; C 1.28 2.91 -1.62; H 2.07 0.73 -2.94; H 2.89 -1.32 1.93; H -1.66 -3.32 -0.27; H 2.23 -3.06 -0.28; H 2.35 -0.04 2.99; C -0.68 -3.76 -0.02; C 2.31 -1.12 2.83; C 1.27 1.33 -3.42; H 0.98 3.15 2.20"}}, "barrier_to_diffusion_eV": {"r²SCAN+rVV10": 4.07, "rev-vdW-DF2": 4.13, "PBE0-D3(BJ)": 3.85, "r²SCAN": 4.08}, "the_step_across_that_top_in_r²SCAN+rVV10": {"gas's_move_Å": 6.6, "film's_largest_move_Å": 0.3, "smallest_ring_found_that_the_gas_passes_through": "C₂₆", "top_above_the_minima_on_its_two_sides,_at_the_relaxations'_settings_eV": [4.12, 3.3]}}, "cell 4": {"search": "The potential tried 71 windows and relaxed 27 hops among 17 sites, in 28,531 force calls. The path repeats after 14.4 Å. DFT was run at 1 of its 9 tops, and at 1 of rival paths.", "highest_top": {"energy_above_the_free_gas_eV": {"r²SCAN+rVV10": 2.41, "rev-vdW-DF2": 2.46, "PBE0-D3(BJ)": 2.33, "r²SCAN": 2.74}, "r²SCAN+rVV10": {"it_is": "a converged saddle", "zero-point_energy_above_the_free_gas's_eV": 0.16, "gas's_wavenumbers_per_cm": [270, 360, 440, 460, 590, 1320, 1330, 1350, 1530, 1560, 3060, 3170, 3200, 3430], "gas's_bonds_Å": [1.063, 1.083, 1.085, 1.087], "nearest_contacts_Å": "H···H 1.75, H···H 1.78, H···H 1.79, H···H 1.98, H···C 2.09, H···H 2.10", "gas's_Bader_charge": 0.01, "from_its_centre_to_the_untouched_film's_nearest_atom_Å": 1.35, "film's_largest_move_Å": "H 1.02", "film's_strain_energy_eV": 1.19, "film's_bonds_changed": "none", "gas's_atoms_from_its_centre_Å": "C 0.00 0.00 0.00; H -0.92 -0.13 -0.55; H 0.56 -0.93 0.04; H -0.21 0.32 1.02; H 0.58 0.72 -0.53", "film's_atoms_within_4_Å_of_that_centre": "H 0.80 2.05 0.64; H -1.85 1.27 0.49; H -1.49 -1.76 -0.25; C -1.42 -1.97 0.80; C 1.76 1.87 1.08; H 0.87 2.18 -1.51; C 0.91 -1.61 -2.17; H 1.87 -1.43 -1.70; C 0.34 -0.60 -2.85; C -2.14 -1.34 1.76; C 1.68 1.67 -2.03; C 2.71 1.08 -1.10; C 2.79 1.44 0.31; H -0.48 1.50 2.73; H -2.25 -0.02 -2.22; C -2.09 2.28 0.79; H -2.82 -0.51 1.62; H -0.53 -2.96 -1.38; C -0.54 -2.95 1.40; H 1.92 -0.07 2.78; C 1.18 0.67 -3.11; H -0.29 3.34 0.91; C 0.37 -2.98 -2.00; C -1.16 3.16 1.57; C 1.95 2.12 2.56; C -0.88 -0.79 -3.68; C -0.55 2.59 2.88; H -3.74 -0.83 -0.95"}}, "barrier_to_diffusion_eV": {"r²SCAN+rVV10": 2.05, "rev-vdW-DF2": 1.99, "PBE0-D3(BJ)": 1.96, "r²SCAN": 2.05}, "the_step_across_that_top_in_r²SCAN+rVV10": {"gas's_move_Å": 6.7, "film's_largest_move_Å": 0.9, "smallest_ring_found_that_the_gas_passes_through": "C₂₁", "larger_ring_found_around_the_gas_at_the_top": "C₂₈", "top_above_the_minima_on_its_two_sides,_at_the_relaxations'_settings_eV": [1.83, 1.19]}}, "cell 5": {"search": "The potential tried 71 windows and relaxed 21 hops among 21 sites, in 19,396 force calls. The path repeats after 10.6 Å. DFT was run at 2 of its 8 tops, and at 3 of rival paths.", "highest_top": {"energy_above_the_free_gas_eV": {"r²SCAN+rVV10": 2.11, "rev-vdW-DF2": 2.2, "PBE0-D3(BJ)": 1.99, "r²SCAN": 2.44}, "r²SCAN+rVV10": {"it_is": "a converged saddle", "zero-point_energy_above_the_free_gas's_eV": 0.16, "gas's_wavenumbers_per_cm": [190, 310, 420, 490, 690, 1320, 1340, 1370, 1560, 1570, 3070, 3200, 3220, 3390], "gas's_bonds_Å": [1.062, 1.079, 1.082, 1.087], "nearest_contacts_Å": "H···H 1.74, H···H 1.88, H···H 1.89, H···C 1.92, H···H 1.99, H···C 2.03", "gas's_Bader_charge": -0.02, "from_its_centre_to_the_untouched_film's_nearest_atom_Å": 1.65, "film's_largest_move_Å": "H 0.41", "film's_strain_energy_eV": 0.63, "film's_bonds_changed": "none", "gas's_atoms_from_its_centre_Å": "C 0.00 0.00 0.00; H 0.37 0.14 0.98; H -0.22 -1.05 -0.18; H 0.78 0.34 -0.67; H -0.90 0.58 -0.11", "film's_atoms_within_4_Å_of_that_centre": "H -1.00 0.10 -1.78; H 0.32 2.01 0.81; H -0.04 1.53 -1.88; C -0.55 0.79 -2.47; C 0.49 -1.21 2.34; H -1.42 2.18 0.96; C -0.46 2.37 1.47; H 0.69 -1.90 -1.99; C 0.87 -2.26 1.56; C 1.45 -0.16 2.67; C -0.90 -1.03 2.78; C 0.12 -1.49 -2.81; H 3.11 -0.81 0.06; C 0.52 -0.10 -3.24; H -0.44 -3.15 -0.95; C -0.25 -3.13 1.19; C -0.41 1.69 2.88; C -0.82 -3.43 0.02; C -1.27 0.38 3.29; C 1.03 1.21 3.19; C 2.11 0.42 -2.85; C 3.28 -1.73 -0.51; H -2.31 0.56 3.02; H 0.26 3.41 -1.78; H 1.76 1.95 2.83; C -1.76 1.41 -3.15; C 2.76 -0.50 2.69; C 2.28 -2.76 1.62; C -0.99 -2.17 -3.19"}}, "barrier_to_diffusion_eV": {"r²SCAN+rVV10": 2.56, "rev-vdW-DF2": 2.63, "PBE0-D3(BJ)": 2.41, "r²SCAN": 2.57}, "the_step_across_that_top_in_r²SCAN+rVV10": {"gas's_move_Å": 5.7, "film's_largest_move_Å": 0.4, "smallest_ring_found_that_the_gas_passes_through": "C₂₅", "top_above_the_minima_on_its_two_sides,_at_the_relaxations'_settings_eV": [1.7, 2.57]}}}, "notes_on_the_results": {"doubts": ["The search in cell 1 stopped at its limit, so a lower path is more likely to have been missed there.", "The search in cell 2 stopped at its limit, so a lower path is more likely to have been missed there."]}, "run_times": ["r²SCAN+rVV10 relaxation and vibrations of the free gas, in VASP (5 atoms): 632 s on 16 vCPUs (Intel Xeon).", "single points in r²SCAN+rVV10, then rev-vdW-DF2, then r²SCAN, then PBE0-D3(BJ), in VASP, 16 runs (5 to 155 atoms): 166 to 1,354 s each on 16 vCPUs (AMD EPYC, Intel Xeon).", "r²SCAN+rVV10 relaxation of the film alone, in VASP, 8 runs (150 atoms): 154 to 424 s each on 16 vCPUs (AMD EPYC).", "the search for sites and paths with the learned potential PET-MAD-S 1.6, 5 runs (155 atoms): 3,833 to 11,171 s each on 16 vCPUs (AMD EPYC, Intel Xeon).", "r²SCAN+rVV10 relaxation of the gas at a site, in VASP, 12 runs (155 atoms): 149 to 523 s each on 16 vCPUs (AMD EPYC, Intel Xeon).", "r²SCAN+rVV10 search for the saddle at a top, in VASP, 14 runs (155 atoms): 245 to 1,468 s each on 16 vCPUs (AMD EPYC, Intel Xeon).", "r²SCAN+rVV10 relaxations from both sides of the highest top, in VASP, 5 runs (155 atoms): 941 to 2,082 s each on 16 vCPUs (AMD EPYC, Intel Xeon).", "single points in r²SCAN+rVV10, in VASP, 10 runs (150 atoms): 175 to 283 s each on 16 vCPUs (AMD EPYC, Intel Xeon).", "r²SCAN+rVV10 vibrations of the gas in the held film, in VASP, 10 runs (155 atoms): 899 to 2,123 s each on 16 vCPUs (AMD EPYC, Intel Xeon)."]}